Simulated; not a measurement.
{"formula": "CsNa5Sb2", "space_group": "Immm", "property": "electric field gradients and quadrupole couplings", "method": {"name": "r²SCAN+rVV10", "program": "dft", "known_error": "In our tests on 74 crystals, 83 quadrupole couplings of various elements lay typically 10% from the measured ones, and within 25% four times in five, though small ones can be far off."}, "notes": ["The gradients are for atoms at rest. Vzz is the tensor's principal value of largest size. A coupling is the size of eQVzz/h, for the isotope's tabulated quadrupole moment Q (Stone, IAEA, INDC(NDS)-0833, 2021). A site's number counts its element's sites in the structure's order.", "Spin–orbit coupling is left out, which can move the gradients at and beside Sb. In our tests it moved some heavy elements' by next to nothing, and Bi's in Bi₂Se₃ by over half.", "The remaining notes are on the crystal's structure and ground state.", "With spin–orbit coupling a gap in r²SCAN+rVV10 is usually too narrow, so it needn't be nearer the real one than the gap without."], "caution": "The crystal's structure or ground state is in some doubt; see the notes after the results.", "values": {"sites": {"Cs": {"Vzz_1e21_V_per_m2": 11.2, "asymmetry": 0.16, "isotope": "133Cs", "quadrupole_coupling_size_MHz": 0.925, "highest_NQR_line_MHz": 0.198}, "Na1": {"Vzz_1e21_V_per_m2": -2.95, "asymmetry": 0.03, "isotope": "23Na", "quadrupole_coupling_size_MHz": 7.42, "highest_NQR_line_MHz": 3.71}, "Na2": {"Vzz_1e21_V_per_m2": 1.73, "asymmetry": 0.09, "isotope": "23Na", "quadrupole_coupling_size_MHz": 4.35, "highest_NQR_line_MHz": 2.18}, "Sb": {"Vzz_1e21_V_per_m2": 6.26, "asymmetry": 0.68, "Vzz_axis": "along c (towards a neighbouring Na)", "isotope": "121Sb", "quadrupole_coupling_size_MHz": 82.2, "highest_NQR_line_MHz": 22.9}}}, "structure": {"cell": {"a": 5.303, "b": 9.389, "c": 12.23}, "sites": [["Cs", "2a", 0, 0, 0], ["Na", "2d", 0.5, 0, 0.5], ["Na", "8l", 0, 0.1751, 0.3026], ["Sb", "4j", 0.5, 0, 0.2557]], "relaxed_in": "r²SCAN+rVV10", "starting_structure": "a calculated one from the Alexandria database"}, "ground_state": {"method": "r²SCAN+rVV10", "program": "dft", "energy_above_hull_meV_per_atom": 48, "magnetic_order": "none"}, "notes_on_the_results": {"notes": ["By Löwdin's projections, Sb's p orbital along the axis of Vzz holds 1.50 electrons, and the two across it 1.56 each on average. These counts move charge from anions to cations, so they compare only between sites with like neighbours, and to about 0.03 electron. In our tests an imbalance of under 0.2 electron followed the gradient poorly.", "The remaining notes are on the crystal's structure and ground state.", "In r²SCAN+rVV10, a gap as narrow as this crystal's is often half the real one, or less."]}, "run_times": {"this_property": ["r²SCAN+rVV10 single point with electric field gradients (8 atoms, 135 k-points): 25 s on 4 vCPUs (Intel Xeon).", "r²SCAN+rVV10 single point (8 atoms, 135 k-points): 31 s on 4 vCPUs (Intel Xeon).", "Together these used 3.7 vCPU-minutes."]}}